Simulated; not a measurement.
{"material": "amorphous Al₀.₉Hf₀.₁O₁.₅₅ on monolayer WS₂", "family": "amorphous insulators on monolayer channels", "design": {"channel": "WS2", "host": "Al", "guest": "Hf", "share": 0.1, "nitrogen": 0}, "what": "one periodic stack of amorphous Al₀.₉Hf₀.₁O₁.₅₅ and monolayer WS₂, with two interfaces", "formula": "Al46Hf5W12H8O83S24", "method": "A stack is periodic, with one perfect trigonal prismatic sheet of 12 formula units between the two faces of a film of the insulator. The film was melted and quenched alone by the learned potential PET-MAD, with every mass set to 25 u, and four hydrogens on each face, which extra anions balance (two H₂O in an oxide). Restraints kept it within 21 Å, the anions apart, and each hydrogen on an anion near its face. That potential, with D3's dispersion, laid the sheet on the film and set the stack's height. Then r²SCAN+rVV10 relaxed its atoms for up to about eight steps at Γ, and r²SCAN at one other k-point lined up the sheet and the film's middle by the potentials at their atoms. The insulator's edges are medians over 6 cells of the glass alone, which PET-MAD quenched and r²SCAN relaxed. They are from PBE0 with 1/ε∞ of exact exchange, in one snapshot of PET-MAD's zero-point and 300 K vibrations. The sheet is cut from the 2H crystal, as r²SCAN+rVV10 relaxes that. Its edges are the free sheet's in HSE06, each moved as spin–orbit coupling moves r²SCAN's. The code is our DFT code, but for the crystal, the spin–orbit shifts and the glass's ε∞, which are VASP's.", "check_against_measurements": {"summary": "This method failed its check, against 20 barriers for holes by photoemission on MoS₂ and WS₂ of one or more layers. A change of insulator was 1.31 eV off (root mean square), where 0.5 was allowed and predicting no change gives 1.28. The values were 1.0 eV off, and the worst, one each of TiO₂ and ZnO, 2.5 eV. Three changes of channel on silica were 0.95 eV off, against 0.57. Six conduction edges by internal photoemission were from 0.4 eV too low to 1.4 eV too high. These figures are from before hydrogen was tethered to the anions in the melt. The channel's gap, which the barrier for electrons subtracts, is unchecked, as are the density, the permittivity and the bonds.", "properties": {}}, "caveats": ["The barriers rest on the dipoles of the film's faces, which the potential and the assumed amount of hydrogen set, and the standard errors leave that out. The potential feels no long-range field, and nothing keeps a film unpolarised. So a stack's barriers are for the film's middle, between faces whose own can differ by 2 eV. An insulator that is grown on a sheet may meet it quite differently, and its screening of the sheet's gap isn't included.", "A stack has a gap if r²SCAN gives it over 0.3 eV at its one k-point. The others are averaged in, and the mean is unsound if they are the majority.", "By our own rule, a cell is partly crystallised if its cations' strongest Bragg peak is over half a perfect crystal's. Glassy ones have 0.15 to 0.4 of it, and some lie between.", "The hybrid's gaps of these glasses can miss those of real films by about 2 eV either way. Silica's is 9.9 eV against a measured 8.9 (Afanas'ev and Stesmans, 2000).", "The quick quench leaves defects in some films, such as molecules of water, or silicon with under four anions."], "against_photoemission": "This very pair wasn't compared. In the check's Al₂O₃ on monolayer WS₂, the barrier for holes is 0.32 eV above one group's measured value. This design may miss by another amount.", "this_stack": {"electron_barrier_ev": 1.694, "hole_barrier_ev": 3.323, "r2scan_gap_at_one_k_point_ev": 2.452}, "mean_of_all_stacks": {"electron_barrier_ev": 1.813, "hole_barrier_ev": 3.204, "percent_with_a_gap": 100.0}, "partly_crystallised": false, "strongest_bragg_peak_of_the_cations": 0.18, "closest_pair_across_without_hydrogen": {"atoms": "S–O", "angstrom": 2.98}, "hydrogens_on_no_anion": 0, "oxygens_with_two_or_more_hydrogens": 0, "quench_ps": 14.7, "structure_from_learned_potential": {"lattice_angstrom": [[10.97, 0.0, 0.0], [-5.485, 9.5, 0.0], [0.0, 0.0, 25.449]], "sites_fractional": [["W", 0.165, 0.6629, 0.0632], ["S", 0.8319, 0.3299, 0.0015], ["S", 0.8324, 0.3295, 0.1243], ["W", 0.3328, 0.9966, 0.0639], ["S", 0.998, 0.6636, 0.0023], ["S", 0.9986, 0.6626, 0.1248], ["W", 0.1656, 0.1626, 0.0633], ["S", 0.8319, 0.8282, 0.0023], ["S", 0.8318, 0.8304, 0.1249], ["W", 0.3314, 0.4951, 0.0627], ["S", 0.9986, 0.1617, 0.0016], ["S", 0.9969, 0.1625, 0.1235], ["W", 0.4982, 0.83, 0.0628], ["S", 0.1648, 0.4962, 0.0017], ["S", 0.1648, 0.495, 0.124], ["W", 0.4986, 0.3288, 0.0632], ["S", 0.1661, 0.9956, 0.0028], ["S", 0.165, 0.9968, 0.1251], ["W", 0.6656, 0.6628, 0.0634], ["S", 0.3318, 0.3284, 0.0016], ["S", 0.3323, 0.3301, 0.1241], ["W", 0.8309, 0.9949, 0.0628], ["S", 0.4989, 0.6627, 0.0018], ["S", 0.4971, 0.6621, 0.1234], ["W", 0.6649, 0.1627, 0.063], ["S", 0.3307, 0.8296, 0.0019], ["S", 0.3316, 0.8286, 0.1247], ["W", 0.8321, 0.4958, 0.0631], ["S", 0.4981, 0.1622, 0.0018], ["S", 0.4995, 0.1634, 0.125], ["W", 0.9983, 0.8295, 0.0637], ["S", 0.6657, 0.4963, 0.002], ["S", 0.6657, 0.4957, 0.1243], ["W", 0.9978, 0.329, 0.0627], ["S", 0.6653, 0.996, 0.0015], ["S", 0.6652, 0.9961, 0.1243], ["O", 0.474, 0.5399, 0.6964], ["O", 0.1252, 0.708, 0.3288], ["O", 0.4797, 0.06, 0.6329], ["Al", 0.9647, 0.0919, 0.4498], ["Al", 0.0955, 0.9331, 0.8527], ["Al", 0.8129, 0.156, 0.7291], ["O", 0.5079, 0.2158, 0.801], ["O", 0.8772, 0.9301, 0.4836], ["O", 0.7319, 0.9222, 0.3012], ["O", 0.4065, 0.9129, 0.295], ["O", 0.1374, 0.869, 0.6166], ["O", 0.9463, 0.6072, 0.5978], ["Al", 0.117, 0.0838, 0.3703], ["Al", 0.9811, 0.3373, 0.3995], ["Al", 0.8871, 0.4209, 0.5862], ["O", 0.9619, 0.4726, 0.6687], ["O", 0.6703, 0.5633, 0.6095], ["Al", 0.2945, 0.2215, 0.5779], ["Al", 0.5515, 0.2448, 0.6382], ["O", 0.3867, 0.1261, 0.4427], ["Al", 0.6853, 0.8352, 0.476], ["Hf", 0.9422, 0.5732, 0.84], ["Al", 0.4571, 0.0972, 0.2841], ["O", 0.6525, 0.5095, 0.4335], ["O", 0.2765, 0.2402, 0.718], ["Al", 0.27, 0.4134, 0.3514], ["Al", 0.431, 0.3632, 0.6925], ["Al", 0.0413, 0.9573, 0.6319], ["O", 0.2703, 0.9096, 0.7556], ["O", 0.9361, 0.0022, 0.377], ["O", 0.0068, 0.3454, 0.5958], ["O", 0.0418, 0.9629, 0.6999], ["Al", 0.3051, 0.7428, 0.3362], ["Al", 0.0427, 0.3702, 0.6632], ["Al", 0.7312, 0.8825, 0.5921], ["Al", 0.6644, 0.9056, 0.7052], ["O", 0.689, 0.8041, 0.6574], ["O", 0.89, 0.7526, 0.3231], ["O", 0.4418, 0.1431, 0.3495], ["O", 0.6674, 0.3911, 0.3373], ["O", 0.565, 0.9042, 0.595], ["O", 0.6352, 0.6305, 0.3334], ["Hf", 0.5293, 0.3136, 0.3996], ["Al", 0.7678, 0.3146, 0.3075], ["O", 0.8711, 0.4253, 0.5174], ["O", 0.0029, 0.9401, 0.9049], ["O", 0.0305, 0.5117, 0.781], ["O", 0.7016, 0.0685, 0.6762], ["Al", 0.3756, 0.8222, 0.7599], ["O", 0.4785, 0.7662, 0.3494], ["Al", 0.2854, 0.2576, 0.266], ["O", 0.9758, 0.2126, 0.6972], ["O", 0.1515, 0.3653, 0.4139], ["O", 0.115, 0.0207, 0.7943], ["O", 0.1395, 0.1193, 0.4385], ["O", 0.8151, 0.069, 0.5818], ["O", 0.0159, 0.772, 0.8175], ["Al", 0.9568, 0.821, 0.4782], ["O", 0.3325, 0.8412, 0.4033], ["Al", 0.8291, 0.6685, 0.5795], ["O", 0.8874, 0.8531, 0.5935], ["Al", 0.3501, 0.6243, 0.6866], ["Al", 0.0305, 0.5199, 0.3291], ["Al", 0.5736, 0.6247, 0.6402], ["O", 0.0938, 0.607, 0.8882], ["Al", 0.7961, 0.841, 0.3493], ["O", 0.7843, 0.9962, 0.7556], ["O", 0.1514, 0.2167, 0.222], ["O", 0.7872, 0.2942, 0.7438], ["O", 0.7122, 0.2753, 0.6056], ["O", 0.4757, 0.8261, 0.6996], ["O", 0.17, 0.9575, 0.3648], ["Al", 0.5847, 0.9539, 0.3152], ["O", 0.5743, 0.3291, 0.7005], ["Al", 0.1683, 0.4756, 0.7685], ["Al", 0.2287, 0.907, 0.5559], ["Al", 0.2554, 0.1085, 0.4863], ["Al", 0.9919, 0.1885, 0.5702], ["O", 0.3704, 0.4408, 0.2852], ["O", 0.5416, 0.7345, 0.2435], ["Al", 0.0758, 0.6883, 0.6496], ["Al", 0.7629, 0.5673, 0.3056], ["Al", 0.4976, 0.8445, 0.4144], ["O", 0.325, 0.0919, 0.551], ["O", 0.2506, 0.7167, 0.6561], ["O", 0.3817, 0.1766, 0.2503], ["O", 0.0365, 0.2203, 0.5046], ["O", 0.883, 0.4995, 0.2875], ["Al", 0.6899, 0.1232, 0.4351], ["Al", 0.4091, 0.8721, 0.6318], ["Hf", 0.0947, 0.1559, 0.7477], ["O", 0.6045, 0.0208, 0.3798], ["Al", 0.086, 0.8646, 0.7492], ["O", 0.4891, 0.6998, 0.4551], ["O", 0.2023, 0.2293, 0.331], ["O", 0.3178, 0.6427, 0.7619], ["O", 0.9705, 0.4927, 0.4034], ["O", 0.2801, 0.9896, 0.8644], ["O", 0.3215, 0.8158, 0.5584], ["O", 0.1119, 0.1352, 0.6001], ["Al", 0.911, 0.5042, 0.7314], ["O", 0.7842, 0.5014, 0.7774], ["O", 0.846, 0.6644, 0.511], ["O", 0.4203, 0.6276, 0.6143], ["O", 0.6373, 0.7617, 0.5396], ["O", 0.4174, 0.4345, 0.3921], ["O", 0.3, 0.2853, 0.5128], ["Al", 0.2037, 0.3621, 0.4826], ["Al", 0.3988, 0.0378, 0.8063], ["O", 0.1968, 0.4593, 0.6968], ["O", 0.1253, 0.3135, 0.7936], ["Al", 0.3377, 0.001, 0.3911], ["O", 0.6422, 0.1452, 0.2834], ["Al", 0.6486, 0.324, 0.763], ["Al", 0.0369, 0.7806, 0.3608], ["O", 0.8685, 0.1783, 0.4303], ["O", 0.425, 0.3024, 0.6244], ["O", 0.6631, 0.5531, 0.2465], ["Al", 0.5687, 0.6052, 0.4044], ["O", 0.0071, 0.6985, 0.7119], ["O", 0.6807, 0.2811, 0.4355], ["O", 0.9605, 0.725, 0.4229], ["O", 0.2095, 0.5407, 0.3329], ["O", 0.6194, 0.9596, 0.4705], ["Hf", 0.416, 0.6976, 0.5403], ["O", 0.7847, 0.4728, 0.8893], ["O", 0.2662, 0.5197, 0.5158], ["O", 0.7088, 0.7845, 0.4109], ["Hf", 0.8364, 0.5088, 0.4572], ["Al", 0.6668, 0.0897, 0.6114], ["O", 0.132, 0.9148, 0.5004], ["Al", 0.5313, 0.5893, 0.2754], ["O", 0.4831, 0.9402, 0.8059], ["O", 0.924, 0.3204, 0.3328], ["H", 0.1232, 0.1324, 0.2022], ["H", 0.6914, 0.8612, 0.2698], ["H", 0.5208, 0.7276, 0.2064], ["H", 0.6718, 0.5265, 0.2109], ["H", 0.1244, 0.5694, 0.9159], ["H", 0.3051, 0.9453, 0.8918], ["H", 0.6867, 0.4215, 0.88], ["H", 0.0057, 0.0255, 0.915]]}, "structure_after_r2scan": {"lattice_angstrom": [[10.97, 0.0, 0.0], [-5.485, 9.5, 0.0], [0.0, 0.0, 25.449]], "sites_fractional": [["W", 0.1493, 0.5884, 0.0662], ["S", 0.8163, 0.2557, 0.0045], ["S", 0.8162, 0.2553, 0.1281], ["W", 0.3164, 0.922, 0.0665], ["S", 0.9824, 0.5881, 0.0046], ["S", 0.9832, 0.5889, 0.128], ["W", 0.1498, 0.0885, 0.0659], ["S", 0.8162, 0.7545, 0.004], ["S", 0.8163, 0.7555, 0.1276], ["W", 0.3152, 0.4209, 0.0657], ["S", 0.983, 0.0899, 0.0047], ["S", 0.9816, 0.0872, 0.127], ["W", 0.4828, 0.7551, 0.066], ["S", 0.1487, 0.4217, 0.0042], ["S", 0.1499, 0.4224, 0.1278], ["W", 0.4822, 0.2546, 0.0661], ["S", 0.1506, 0.9217, 0.0047], ["S", 0.1494, 0.9221, 0.128], ["W", 0.6498, 0.5887, 0.0659], ["S", 0.316, 0.2546, 0.0039], ["S", 0.3164, 0.2552, 0.1272], ["W", 0.8157, 0.9212, 0.0656], ["S", 0.4828, 0.5884, 0.0043], ["S", 0.4819, 0.5867, 0.1273], ["W", 0.6496, 0.0889, 0.0662], ["S", 0.3162, 0.7555, 0.0046], ["S", 0.3162, 0.7548, 0.128], ["W", 0.8166, 0.422, 0.0663], ["S", 0.4826, 0.0882, 0.0045], ["S", 0.4831, 0.0888, 0.1282], ["W", 0.9831, 0.7553, 0.066], ["S", 0.6494, 0.4213, 0.0047], ["S", 0.6493, 0.4216, 0.1277], ["W", 0.9828, 0.2559, 0.0664], ["S", 0.649, 0.922, 0.0042], ["S", 0.6501, 0.9224, 0.1274], ["O", 0.4797, 0.5594, 0.6956], ["O", 0.1297, 0.7268, 0.3277], ["O", 0.4851, 0.079, 0.6327], ["Al", 0.9691, 0.1115, 0.4489], ["Al", 0.0985, 0.9487, 0.8519], ["Al", 0.8165, 0.1734, 0.7292], ["O", 0.511, 0.2325, 0.8012], ["O", 0.8813, 0.9491, 0.4826], ["O", 0.7352, 0.9418, 0.3004], ["O", 0.4103, 0.9324, 0.2942], ["O", 0.1423, 0.8889, 0.6163], ["O", 0.9519, 0.6263, 0.5969], ["Al", 0.1213, 0.1026, 0.3696], ["Al", 0.9854, 0.3568, 0.3986], ["Al", 0.8924, 0.4399, 0.5854], ["O", 0.9661, 0.4909, 0.6686], ["O", 0.6757, 0.5833, 0.6083], ["Al", 0.3012, 0.2421, 0.5772], ["Al", 0.5575, 0.2635, 0.6382], ["O", 0.3911, 0.1453, 0.4419], ["Al", 0.6894, 0.854, 0.475], ["Hf", 0.9529, 0.6003, 0.8385], ["Al", 0.4594, 0.1165, 0.2829], ["O", 0.6578, 0.5293, 0.4321], ["O", 0.282, 0.2605, 0.7167], ["Al", 0.2739, 0.4322, 0.3504], ["Al", 0.4378, 0.3828, 0.6921], ["Al", 0.0465, 0.9775, 0.6314], ["O", 0.2733, 0.928, 0.7542], ["O", 0.9405, 0.0206, 0.376], ["O", 0.012, 0.3645, 0.5955], ["O", 0.0458, 0.9835, 0.6995], ["Al", 0.3093, 0.7617, 0.3353], ["Al", 0.0464, 0.3884, 0.663], ["Al", 0.7363, 0.9019, 0.5911], ["Al", 0.6692, 0.9236, 0.7047], ["O", 0.6937, 0.8234, 0.6563], ["O", 0.8945, 0.7712, 0.3224], ["O", 0.446, 0.1628, 0.3484], ["O", 0.6727, 0.41, 0.3369], ["O", 0.5697, 0.9236, 0.5939], ["O", 0.64, 0.6501, 0.3319], ["Hf", 0.5334, 0.3324, 0.3991], ["Al", 0.7724, 0.3336, 0.3067], ["O", 0.8766, 0.4449, 0.5166], ["O", 0.0089, 0.9497, 0.9064], ["O", 0.0371, 0.532, 0.781], ["O", 0.7076, 0.0869, 0.6756], ["Al", 0.3799, 0.8422, 0.7582], ["O", 0.4827, 0.7864, 0.3487], ["Al", 0.2857, 0.2767, 0.2646], ["O", 0.9808, 0.2321, 0.6979], ["O", 0.1555, 0.3844, 0.4132], ["O", 0.1229, 0.0445, 0.7951], ["O", 0.1437, 0.1382, 0.4378], ["O", 0.8207, 0.0882, 0.5812], ["O", 0.0117, 0.7928, 0.8128], ["Al", 0.9612, 0.8405, 0.4772], ["O", 0.3364, 0.8607, 0.4024], ["Al", 0.835, 0.6881, 0.5787], ["O", 0.8931, 0.8728, 0.5928], ["Al", 0.3551, 0.6439, 0.6854], ["Al", 0.0356, 0.5388, 0.3274], ["Al", 0.5789, 0.6438, 0.6393], ["O", 0.1245, 0.6797, 0.8833], ["Al", 0.8003, 0.8597, 0.3482], ["O", 0.7868, 0.0135, 0.7558], ["O", 0.1535, 0.251, 0.2217], ["O", 0.7916, 0.3122, 0.7441], ["O", 0.7175, 0.2941, 0.6051], ["O", 0.4806, 0.845, 0.6982], ["O", 0.1745, 0.9766, 0.3638], ["Al", 0.5887, 0.9748, 0.3145], ["O", 0.5805, 0.3484, 0.7007], ["Al", 0.1752, 0.4965, 0.7674], ["Al", 0.2328, 0.9263, 0.5553], ["Al", 0.26, 0.1283, 0.4856], ["Al", 0.9973, 0.2081, 0.5695], ["O", 0.3748, 0.4591, 0.2843], ["O", 0.547, 0.7517, 0.2421], ["Al", 0.0803, 0.7071, 0.6489], ["Al", 0.7675, 0.5859, 0.305], ["Al", 0.5016, 0.8641, 0.4136], ["O", 0.3296, 0.1114, 0.5502], ["O", 0.2551, 0.7356, 0.6552], ["O", 0.3811, 0.1942, 0.2496], ["O", 0.0409, 0.2397, 0.5038], ["O", 0.8872, 0.5183, 0.2866], ["Al", 0.6945, 0.1427, 0.4344], ["Al", 0.4138, 0.8908, 0.6307], ["Hf", 0.1027, 0.1777, 0.748], ["O", 0.6089, 0.0404, 0.3792], ["Al", 0.0887, 0.8841, 0.7476], ["O", 0.4934, 0.7201, 0.4544], ["O", 0.205, 0.2476, 0.3301], ["O", 0.3236, 0.663, 0.7607], ["O", 0.9741, 0.5118, 0.4022], ["O", 0.2789, 0.9924, 0.8636], ["O", 0.3257, 0.835, 0.5578], ["O", 0.1178, 0.1554, 0.5996], ["Al", 0.9155, 0.5231, 0.7312], ["O", 0.7899, 0.5199, 0.7781], ["O", 0.8506, 0.6841, 0.5101], ["O", 0.4254, 0.647, 0.6136], ["O", 0.6422, 0.7808, 0.5388], ["O", 0.4217, 0.4544, 0.391], ["O", 0.3045, 0.3049, 0.5122], ["Al", 0.2082, 0.3818, 0.4819], ["Al", 0.4006, 0.0544, 0.8061], ["O", 0.202, 0.4788, 0.6956], ["O", 0.1344, 0.3363, 0.7934], ["Al", 0.3422, 0.0207, 0.3901], ["O", 0.6453, 0.1645, 0.2827], ["Al", 0.6532, 0.342, 0.7638], ["Al", 0.0418, 0.7994, 0.3598], ["O", 0.8729, 0.1973, 0.4292], ["O", 0.4313, 0.3214, 0.6242], ["O", 0.6662, 0.567, 0.2457], ["Al", 0.5737, 0.6242, 0.4029], ["O", 0.0103, 0.7169, 0.7107], ["O", 0.6852, 0.3005, 0.4348], ["O", 0.9659, 0.7449, 0.4221], ["O", 0.2145, 0.5598, 0.3322], ["O", 0.6242, 0.9793, 0.4699], ["Hf", 0.4208, 0.7175, 0.5392], ["O", 0.8103, 0.4987, 0.892], ["O", 0.2701, 0.5392, 0.5152], ["O", 0.7126, 0.8035, 0.4098], ["Hf", 0.8416, 0.5287, 0.4564], ["Al", 0.6716, 0.1082, 0.6108], ["O", 0.136, 0.9342, 0.4997], ["Al", 0.5357, 0.6058, 0.2737], ["O", 0.4866, 0.9584, 0.8046], ["O", 0.9289, 0.3396, 0.3317], ["H", 0.0758, 0.1584, 0.2159], ["H", 0.6948, 0.8811, 0.269], ["H", 0.5263, 0.7493, 0.2054], ["H", 0.6679, 0.5235, 0.2129], ["H", 0.1599, 0.6492, 0.9118], ["H", 0.2832, 0.915, 0.8803], ["H", 0.7107, 0.4348, 0.8912], ["H", 0.9183, 0.9416, 0.9022]]}, "definitions": "The barrier for holes is the channel's valence edge less the insulator's, and that for electrons is the insulator's conduction edge less the channel's. By our own rule, the glass's valence edge passes over one filled level for every 20 anions, which in oxides usually puts it 0.2 to 0.7 eV under the highest, and with nitrogen can put it further. Its conduction edge passes over up to as many empty levels that are spread over fewer than ten atoms.", "run_times": ["r²SCAN and HSE06 on the channel in our DFT code, 2 runs (3 to 12 atoms): 22 to 28 s each on 16 vCPUs (AMD EPYC, Intel Xeon).", "melt, quench and vibrations of the glass with PET-MAD, 6 runs (120 atoms): 1,011 to 3,952 s each on 4 vCPUs (AMD EPYC, Intel Xeon).", "r²SCAN relaxation of the glass in our DFT code, 6 runs (120 atoms): 106 to 282 s each on 16 vCPUs (AMD EPYC, Intel Xeon).", "levels of the glass in our DFT code, once with HSE06 and twice with dielectric-dependent PBE0, 6 runs (120 atoms): 231 to 403 s each on 16 vCPUs (AMD EPYC, Intel Xeon).", "melt and quench of the film with PET-MAD, 16 runs (142 atoms): 1,057 to 2,315 s each on 4 vCPUs (AMD EPYC, Intel Xeon).", "relaxation of the sheet on the film with PET-MAD and D3, 16 runs (178 atoms): 296 to 749 s each on 4 vCPUs (AMD EPYC, Intel Xeon).", "r²SCAN+rVV10 relaxation of the stack in our DFT code, 16 runs (178 atoms): 71 to 181 s each on 16 vCPUs (AMD EPYC, Intel Xeon)."]}